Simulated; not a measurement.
{"formula": "La2O3", "space_group": "Ia-3", "property": "point defect", "of": {"defect": "Zr on La's site", "site": ["La", "8a", 0, 0, 0]}, "method": {"name": "r²SCAN supercell at one k-point, searched from several starting structures in PBEsol, relaxed in VASP, given its energies by single points in our DFT code, corrected for its size, and set against HSE06's band edges, with VASP's changes of energy in a larger supercell of 160 atoms", "program": "VASP 6.6.1 for the supercells' structures, with our DFT code for their energies, our DFT code for the band edges and the permittivity, and pydefect 0.10.1 for the correction", "known_error": "Twenty donors' levels were 0.15 eV from measured ones on average, but the seven deeper than 0.1 eV were 0.4 off and the worst 1.4; formation energies were 0.5 eV off for Schottky and Frenkel pairs, nearly all in halides, and a like calculation of neutral oxygen vacancies was 0.8 eV off; those tests had no larger supercell. All those tests but the oxygen vacancies' had VASP's energies for the supercells, and not our DFT code's. The cells weren't relaxed again in our DFT code, which would usually change the energies only slightly. A capture's relaxation and emission peak are more sensitive to that."}, "notes": ["The remaining notes are on the crystal's structure and ground state.", "The gap in r²SCAN is typically 20 to 30% too narrow, by our tests."], "caution": "Some of these results are doubtful; see the notes after them.", "values": {"host_band_gap_eV": 4.92, "stable_charges": [1, 0], "transition_levels": [{"charges": "+1/0", "above_valence_band_eV": 4.37, "below_conduction_band_eV": 0.56}], "formation_energy_with_fermi_level_at_valence_band_top_eV": {"+1": -3.5, "0": 0.86, "-1": 6.12}, "formation_energy_with_fermi_level_in_mid_gap_eV": -1.04, "growth_for_these_energies": {"favours_the_defect": "most", "chemical_potentials_from_elements_at_0_K_eV": {"Zr": -0.09, "La": -0.49}, "in_equilibrium_with": ["solid Zr₃O from the Materials Project", "solid La₂Zr₂O₇ from the Materials Project"]}, "unpaired_electrons": {"+1": 0, "0": 1}, "capture_of_a_carrier": {"charge_before": 0, "captures": "hole", "zero_phonon_line_eV": 4.37, "relaxation_energy_eV": 0.83, "mean_phonon_energy_meV": 47, "huang_rhys_factor": null, "classical_barrier_to_nonradiative_capture_eV": null, "emission_peak_if_radiative_eV": 3.54, "emission_width_at_300_K_eV": 0.55}}, "structure": {"cell": {"a": 11.379}, "sites": [["La", "8a", 0, 0, 0], ["La", "24d", 0.2789, 0, 0.25], ["O", "48e", 0.102, 0.1393, 0.6285]], "relaxed_in": "r²SCAN", "starting_structure": "a calculated one from the Materials Project"}, "ground_state": {"method": "r²SCAN", "program": "our DFT code", "energy_above_hull_meV_per_atom": 0, "magnetic_order": "none"}, "notes_on_the_results": {"notes": ["Charges from +1 to −1 were calculated, in a supercell of 80 atoms whose images lie 11.4 Å apart. There, at one mean-value k-point, away from Γ, VASP relaxed 22 defect structures with PBEsol, and then, with r²SCAN, the best at each charge that the defect held. A relaxation stops, often at its first step in the second functional, once it is predicted to gain under 4 meV more in the first or 8 meV in the second, and that gain is counted. One that runs out of steps may have up to 50 meV left. The size correction (after Kumagai and Oba) uses a static permittivity of 17.3. Each of two sites of La had its own search through the charges. The numbers here are for the site La1, on which the defect costs least in r²SCAN, to within 0.05 eV, at a charge of 0.", "Aligned by the mean electrostatic potential, HSE06's valence-band top lies 0.67 eV below r²SCAN's, and its conduction-band bottom 0.35 eV above r²SCAN's, whose gap is 3.90 eV with the supercell's settings. Unless it is said below, a deep level stays put while those edges move, so its depth changes by that edge's shift.", "The formation energies and levels are from single points in our DFT code with r²SCAN, at the same k-point, on the structures that VASP relaxed: the perfect cell's and the defect's at charges of +1, 0 and −1, and also as the trapped electron distorts it. The elements' energies are our DFT code's too, as the chemical potentials are. The structures, the spins, the orbitals that decide which states count, the changes in the larger supercell and the relaxation that follows a capture are VASP's. So are r²SCAN's own gap and band edges above, and the energy by which the perfect crystal traps a carrier, which therefore compares only roughly with the energies here. Any other structure's energy is VASP's, plus the two codes' difference at the nearest of those charges.", "With r²SCAN, VASP also relaxed the states that are stable or nearly so in a larger supercell, of 160 atoms whose images lie 16.1 Å apart, and corrected them likewise. That changed their energies by −0.01 eV at +1, +0.04 eV at 0 and −0.01 eV at 0 with the electron trapped. The results include those changes, while the structures, the relaxation that follows a capture and any other state's energy are the first cell's. Counting from the valence-band top, the first cell alone gave (+1/0) at 4.32 eV.", "No negative state was found to be stable in the gap (though the crossing (0/−1) lies only 0.33 eV inside the conduction band).", "At a charge of +1, it has 6 O at 2.17 Å, where La had 6 O at 2.45 Å. At a charge of 0, with one unpaired electron and 79% of the atoms' spin on four La, it has 6 O at 2.12 to 2.18 Å, where La had 6 O at 2.45 Å.", "At a charge of 0 the defect can capture a hole from the valence-band top, which frees 4.37 eV. The atoms then move, by 2.9 amu^½ Å in mass-weighted distance, and give 0.83 eV to phonons, so the emission peaks at 3.54 eV. Of that relaxation, 0.25 eV is the correction for the cell's size, mostly for the ions' polarisation beyond it. The motion and its forces are only those within the cell. By the forces that set off that motion, the phonons' mean energy is 47 meV. That makes the band 0.46 eV wide at half its height in the cold, and 0.55 eV at 300 K. The classical barrier to capture and the Huang–Rhys factor are too sensitive to the small forces that were left on the initial structure to be given. Any error in HSE06's gap passes into these energies. Stiff modes rule the phonons' mean energy, so a Huang–Rhys factor made from it would be a lower bound. The hole is taken from its band's edge, though by this method it first traps itself in this crystal, by 0.38 eV, which would lower the zero-phonon line by as much. In our tests in GaN, this method's emission peaks were 0.15 to 0.9 eV too low.", "Where Zr has a partly filled d or f shell, its levels are less sure, since r²SCAN misplaces such a shell. Much of the conduction-band bottom lies on La, whose 4f levels r²SCAN misplaces, so the defect's levels are less sure than usual. Not every starting structure settled in the search for a distortion that traps an electron at a charge of +1, so a lower state at a charge of 0 may have been missed. At a charge of −1 the extra electrons spread widely from each of the search's usual starting structures that settled in PBEsol, whose conduction band lies too low. So three distorted starting structures were relaxed again at a k-point where that band lies 0.29 eV higher. The lowest structure that kept those electrons localised was relaxed in r²SCAN at the usual k-point, and kept them there too.", "The levels on the other site are only for information, and are from r²SCAN's energies in the first supercell, counted from HSE06's valence-band top. On La2 it costs as much in mid-gap, and has (+1/−1) unsettled at 4.73 eV. So a lower state on another site may have been missed.", "These further numbers aren't settled. At a charge of 0 the search for a trapped electron found one that is bound by 0.63 eV, but its atoms hadn't come to rest. The distortion that traps the electron costs 0.88 eV, so that its light would peak at 3.41 eV.", "O₂ is taken as no richer than at 1000 K and 1 bar, and all else is at 0 K. With the Fermi level less than 3.50 eV above the valence-band top its energy is below zero, so it would form until it had pushed the Fermi level back.", "Places off the site weren't searched at a charge of +1, and so small an ion may lie lower at one. Only the nearest neighbours are listed, so longer bonds may be left out. An element's sites are numbered in the order in which the structure lists them. HSE06 often makes so wide a gap too narrow, by a few tenths of an eV or, in the widest, by over 2 eV, so levels may lie further from one edge or both than is given, and one just inside the true gap may be missed. The edges' error also passes into the formation energies of charged states, and of those with a shallow or localised carrier.", "Another form of this crystal is 3 meV per atom lower, so this one may be unstable to a distortion that this supercell can't hold."]}, "run_times": {"this_property": ["Our DFT code, r²SCAN single point, 6 runs: from 14 s (40 atoms, 3×3×3 k-mesh) to 3.0 min (80 atoms, 1 k-point, spin-polarised) on 4 vCPUs, summing to 8.0 min.", "Our DFT code, HSE06 single point with band energies (40 atoms, 2×2×2 k-mesh, bands at 2 k-points): 3.7 min on 16 vCPUs (AMD EPYC).", "Our DFT code, r²SCAN single point with band energies (40 atoms, 3×3×3 k-mesh, bands at 4 k-points): 11 s on 16 vCPUs (AMD EPYC).", "Our DFT code, r²SCAN single point with band energies (40 atoms, 3×3×3 k-mesh, bands at 12 k-points): 31 s on 4 vCPUs (Intel Xeon).", "Our DFT code, r²SCAN DFPT Γ-point phonons, permittivity and Born charges with their ground state (40 atoms, 3×3×3 k-mesh, further k-points of its own for the field's response): 2.3 min on 16 vCPUs (AMD EPYC).", "pydefect, finite-size charge corrections, 43 runs: 2 to 6 s each on 4 vCPUs, summing to 1.9 min.", "Its runs, timed or not, include those on the perfect crystal, and any on an element, but not those behind its hull of competing phases."]}}